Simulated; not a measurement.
{"formula": "Mg2ZnSeS2", "space_group": "Cmc2_1", "property": "Bader charges", "method": {"name": "r²SCAN, with Bader's analysis of the density", "program": "our DFT code", "known_error": "In our tests on over 100 crystals, our DFT code's and VASP's mean charges of an element differed by 0.01 e in the median, and by about 0.3 e at most, in perchlorates, where our DFT code's match a calculation with all the electrons."}, "notes": ["A Bader charge is not an oxidation state: in a salt it's usually smaller, and in an alloy it also counts how the atoms share the space.", "Our own script averages the atoms' charges, and gives any maximum of the density on a bond between two like atoms of a non-metal or metalloid to those atoms.", "The remaining notes are on the crystal's structure and ground state.", "The gap in r²SCAN is typically 20 to 30% too narrow, by our tests."], "values": {"mean_charges_e": {"Mg": 1.67, "Zn": 0.91, "Se": -1.25, "S": -1.5}, "mean_basin_volumes_Å3": {"Mg": 6.5, "Zn": 13.9, "Se": 37.2, "S": 36.2}}, "structure": {"cell": {"a": 11.992, "b": 6.971, "c": 6.533}, "sites": [["Mg", "8b", 0.1706, 0.1626, 0], ["Zn", "4a", 0, 0.325, 0.4846], ["Se", "4a", 0, 0.3421, 0.8608], ["S", "8b", 0.163, 0.1692, 0.376]], "relaxed_in": "r²SCAN", "starting_structure": "a calculated one from the Alexandria database"}, "ground_state": {"method": "r²SCAN", "program": "our DFT code", "energy_above_hull_meV_per_atom": 35, "magnetic_order": "none"}, "run_times": {"this_property": ["Our DFT code, r²SCAN single point with Bader charges (12 atoms, 160 k-points): 39 s on 4 vCPUs (AMD EPYC)."]}}